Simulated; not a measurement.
{"formula": "Pb2O(CO3)", "space_group": "P2_12_12_1", "property": "orbital make-up of the electronic states", "method": {"name": "r²SCAN, with Löwdin's projections of the states", "program": "our DFT code", "known_error": "In our tests on 61 crystals, our DFT code and VASP agreed within 0.05 eV on a centre and 1 point on a share nine times in ten, but another choice of orbitals often changes a share by 10 to 60% of itself, and typically moves a centre by 0.1 eV, or by 0.3 for an early metal's d and 0.7 for a metal's p."}, "notes": ["Our DFT code projects the states on free atoms' orbitals, made orthogonal by Löwdin's method, and our own script averages over energy, so counts and shares are approximate.", "A shell's centre is the mean energy of the middle 80% of its filled states, over all its element's atoms, and its marks are the means around their 10% and 90% points. Its count includes its share of the bonds, so a formally empty shell has one too.", "What a shell has below the lowest energy that is counted, as in the 2s bands of N, O and F, is left out, so its count can be short.", "Energies are from the valence-band top, and states are counted down to −12 eV, or −17 for Pb 6s. A shell may have gaps between its marks, so its centre is a mean and needn't be a level. Weight in a distant band can pull a mark far out, and the centre too.", "The shares of the highest filled and the lowest empty state are means over any states that are degenerate with them. Those within 0.3 eV can differ, since a flatter band nearby can outweigh that state.", "The rest of the states lies in shells that aren't named, such as most elements' outer s, or in no orbital, as between the atoms.", "These states are calculated without spin–orbit coupling, which would split Pb 6p.", "The remaining notes are on the crystal's structure and ground state.", "The gap in r²SCAN is typically 20 to 30% too narrow, by our tests.", "With spin–orbit coupling a gap in r²SCAN is usually too narrow, so it needn't be nearer the real one than the gap without."], "structure": {"cell": {"a": 5.154, "b": 9.412, "c": 9.29}, "sites": [["Pb", "4a", 0.0116, 0.0479, 0.0745], ["Pb", "4a", 0.0454, 0.2393, 0.6536], ["C", "4a", 0.0093, 0.5037, 0.1069], ["O", "4a", 0.0159, 0.4933, 0.9676], ["O", "4a", 0.0429, 0.8172, 0.0683], ["O", "4a", 0.2072, 0.9997, 0.3264], ["O", "4a", 0.2237, 0.517, 0.1768]], "relaxed_in": "r²SCAN", "starting_structure": "a measured one from the Crystallography Open Database"}, "values": {"filled_shells": {"Pb 6s": {"electrons_per_atom": 1.8, "centre_eV": -5.25, "lower_mark_eV": -7.7, "upper_mark_eV": -0.6}, "Pb 6p": {"electrons_per_atom": 1.0, "centre_eV": -2.38, "lower_mark_eV": -6.9, "upper_mark_eV": -0.5}, "C 2p": {"electrons_per_atom": 1.4, "centre_eV": -6.23, "lower_mark_eV": -7.1, "upper_mark_eV": -5.0}, "O 2p": {"electrons_per_atom": 4.8, "centre_eV": -2.96, "lower_mark_eV": -7.1, "upper_mark_eV": -0.6}}, "shares_within_0.3_eV_of_the_valence_band_top_percent": {"O 2p": 64, "Pb 6s": 19, "Pb 6p": 15, "the rest": 2}, "shares_within_0.3_eV_of_the_conduction_band_bottom_percent": {"Pb 6p": 72, "O 2p": 8, "Pb 6s": 3, "C 2p": 2, "the rest": 14}, "shares_of_the_highest_filled_state_percent": {"O 2p": 66, "Pb 6s": 18, "Pb 6p": 14, "the rest": 1}, "shares_of_the_lowest_empty_state_percent": {"Pb 6p": 73, "O 2p": 8, "Pb 6s": 6, "C 2p": 1, "the rest": 13}}, "ground_state": {"method": "r²SCAN", "program": "our DFT code", "energy_above_hull_meV_per_atom": 0, "magnetic_order": "none"}, "run_times": {"this_property": ["Our DFT code, r²SCAN single point with density of states (28 atoms, 45 k-points, 396-point k-mesh for the density of states): 95 s on 16 vCPUs (AMD EPYC)."]}}